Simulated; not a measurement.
{"step": "Si–H → bare Si + H in a nearby bond", "site": "a dangling bond on Si, backed by two Si and one O", "place": "0.6 Å into the Si from interface 2, the lower (001) face of Si under HfO₂", "stack": "HfO₂ on Si(001)", "series": ["H that leaves one passivated site, to end in a nearby bond (at H122, a dangling bond on Si, backed by two Si and one O) in a stack of HfO₂ on Si(001), by the charge", "the step X–H → bare X + H in a nearby bond (X is the site's own atom), at the dangling bonds in a stack of HfO₂ on Si(001)"], "model": "The clean cell has 237 atoms and is 10.9 × 10.9 Å in the plane. It repeats 17 Å of Si and 14 Å of amorphous HfO₂, with no vacuum. The cell is a periodic stack of 17 Å of Si(001), at its own r²SCAN lattice in the plane, and 14 Å of amorphous HfO₂, of about 10.0 g/cm³. The channel's two faces have 24 Si–O and 4 Si–H bonds, and 2 Si–Si between their own atoms. The film has just enough oxygen to close every shell. The learned potentials NEP89 and PET-MAD melted the film and cooled it over about 160 ps, with restraints that kept the faces' chosen bonds, the layers and a small dipole, and kept it from crystallising. It was chosen from several such quenches for a clean gap and a weak field in the channel, in r²SCAN. r²SCAN made and undid 24 defects in it, to let it settle, and relaxed its atoms and its period. A real interface has many local structures, and this is only one model.", "method": "Plane-wave PAW DFT in our DFT code, with waves that fade out about a cutoff of 510 eV and end at 561, the one k-point (¼, ¼, ¼) and 0.01 eV of Gaussian smearing. A model of springs sketched routes for this step, with its possible partners and the sides from which they meet. A learned potential followed those, and proposed 4 routes. The meta-GGA r²SCAN took a single point at each one's top, and relaxed the ends of each, with all atoms free in a fixed lattice. It ran a climbing-image nudged elastic band of five inner images on 2 of them, and the one with about the lowest top is given, with a preference for the named bonds and for low ends. The screened hybrid HSE06 then relaxed that route's ends and band again. The values in the double range-separated hybrid HISS are single points on HSE06's structures. The values in the GGA RPBE are single points on r²SCAN's structures. The periodic images of each stage's fitted dipole are removed by this study's own model of layered dielectrics. Every functional's start, top and end were solved with a search for lower electronic states. This is one step at one site of one model, and another mechanism can be lower. The energies have no vibrations, tunnelling or temperature.", "known_errors": "Against 10 measured activation energies of H₂'s reaction with dangling bonds and of the H's loss, with zero-point terms, HSE06 was 0.35 eV off on average (16% of their size). That missed our marks, but beat predicting no change between like cases. The others' mean misses were: HISS 0.36 eV (17%), r²SCAN 0.39 eV (18%). At the Si and Ge of a channel, its barriers counted from H₂ in the gas were on average 0.33 eV too low (21%), and its energies to free an H atom 0.48 eV too high (18%). Some of the measured barriers count from H₂ dissolved in the oxide, which could move that first error by 0.1 eV (6%) either way. Those are all in Si, SiGe, SiC or SiO₂, and no other material's, passivant's or step's energy was checked. In 162 cases drawn at random, a wider search from another seed found a top over 0.1 eV lower in r²SCAN for 11, by up to 1.05 eV (65% of its barrier). In 124 cases, VASP's r²SCAN barrier on the same structures differed by 0.01 eV on average (0.9%).", "conventions": "The reaction energy is the end's less the start's. Each is this route's own local minimum, with the reactants or the products side by side, and their lowest form can lie well under it. Atoms keep their numbers in the clean stack, but for added ones and the site's own H, which follow those, and z runs across the layers. Each near atom is given in one periodic image, so a bond may cross the cell's edge. An IAO charge is an atom's charge in our DFT code's intrinsic atomic orbitals.", "bonds_in_HSE06": {"broken": ["Si3–Si11", "Si4–H238"], "formed": ["Si3–H238", "Si11–H238"]}, "barrier_eV": {"HSE06": 2.67, "HISS": 2.93, "r²SCAN": 2.59, "RPBE": 2.43}, "reverse_barrier_eV": {"HSE06": 0.51, "HISS": 0.61, "r²SCAN": 0.48, "RPBE": 0.41}, "reaction_energy_eV": {"HSE06": 2.16, "HISS": 2.32, "r²SCAN": 2.1, "RPBE": 2.02}, "agreement_of_the_functionals": {"spread_of_the_barrier": "0.50 eV, or 19% of HSE06's barrier", "all_give_the_reaction_energy_one_sign": true}, "paths": {"HSE06": {"distance_along_it_angstrom": [0.0, 0.84, 1.69, 2.29, 3.08, 3.81, 4.57], "uncorrected_energy_eV": [0.0, 0.38, 2.08, 2.08, 2.67, 2.3, 2.16], "lengths_angstrom": {"Si3–Si11": [2.35, 2.36, 2.37, 2.35, 2.59, 2.97, 3.08], "Si3–H238": [4.02, 3.23, 2.72, 2.56, 1.89, 1.59, 1.57], "Si4–H238": [1.49, 1.48, 1.51, 1.66, 2.11, 2.68, 3.08], "Si11–H238": [3.19, 2.7, 1.91, 1.6, 1.54, 1.61, 1.66]}}, "r²SCAN": {"distance_along_it_angstrom": [0.0, 0.78, 1.7, 2.26, 3.1, 3.83, 4.55], "uncorrected_energy_eV": [0.0, 0.29, 2.01, 2.01, 2.59, 2.24, 2.1], "lengths_angstrom": {"Si3–Si11": [2.35, 2.35, 2.37, 2.34, 2.59, 2.98, 3.08], "Si3–H238": [4.02, 3.3, 2.73, 2.58, 1.87, 1.59, 1.57], "Si4–H238": [1.49, 1.49, 1.52, 1.65, 2.13, 2.7, 3.09], "Si11–H238": [3.19, 2.77, 1.91, 1.63, 1.54, 1.62, 1.66]}}}, "hydrogen's_vibrations_in_r²SCAN": {"moving_atoms_with_all_others_held": ["H238"], "harmonic_modes_per_cm": {"start": [653, 741, 2127], "top": ["440i", 765, 1876], "end": [572, 927, 1932]}, "zero_point_energy_to_add_eV": {"barrier": {"H": -0.054, "D": -0.039}, "reverse_barrier": {"H": -0.049, "D": -0.035}, "reaction_energy": {"H": -0.006, "D": -0.004}}}, "rates": {"about": "Estimates as (kT/h) exp(−barrier/kT), with any zero-point term above, and with no entropy or tunnelling. They are for atoms that already lie as at that end, so the supply of a reactant isn't in them. A barrier under 0.15 eV has none, nor has a path with no top between its ends, or an end that is held or that lies over a dip. The isotope ratio is from the harmonic partition functions of the modes above. An error of 0.1 eV is a factor of 18 at 125 °C, and of 6 at 400 °C.", "forward at 125 °C": {"log10_per_second": {"HSE06": -20.2, "HISS": -23.5, "r²SCAN": -19.2, "RPBE": -17.2}, "spread_in_decades": 6.3, "rate_over_that_with_D_for_every_moving_H": 1.8}, "forward at 400 °C": {"log10_per_second": {"HSE06": -6.4, "HISS": -8.4, "r²SCAN": -5.8, "RPBE": -4.6}, "spread_in_decades": 3.8, "rate_over_that_with_D_for_every_moving_H": 1.6}, "reverse at 125 °C": {"log10_per_second": {"HSE06": 7.1, "HISS": 5.8, "r²SCAN": 7.5, "RPBE": 8.3}, "spread_in_decades": 2.5, "rate_over_that_with_D_for_every_moving_H": 1.7}, "reverse at 400 °C": {"log10_per_second": {"HSE06": 9.7, "HISS": 8.9, "r²SCAN": 9.9, "RPBE": 10.4}, "spread_in_decades": 1.5, "rate_over_that_with_D_for_every_moving_H": 1.5}}, "electrons_in_HSE06": {"gap of Si, eV": 1.13, "start": {"iao_charges": {"H238": -0.12, "Si4": 0.69, "Si3": 1.08, "Si11": -0.16}}, "top": {"iao_charges": {"H238": 0.02, "Si4": 0.27, "Si3": 1.12, "Si11": 0.01}, "localised orbitals over the valence edge of Si": [{"eV": -0.09, "spin": "both", "filling": 1.0, "largest_shares": {"Si4": 0.38, "Si12": 0.12, "Si11": 0.08}}]}, "end": {"iao_charges": {"H238": -0.17, "Si4": 0.25, "Si3": 1.26, "Si11": 0.14}, "localised orbitals over the valence edge of Si": [{"eV": -0.07, "spin": "both", "filling": 1.0, "largest_shares": {"Si4": 0.39, "Si11": 0.1, "Si12": 0.08}}]}}, "ends_in_HSE06": {"start": [{"atom": "H238", "bonds_angstrom": {"Si4": 1.488}}, {"atom": "Si4", "bonds_angstrom": {"H238": 1.488, "O117": 1.635, "Si11": 2.318, "Si12": 2.326}, "bond_angles_degrees": [102.1, 105.4, 110.3, 110.8, 111.8, 115.7]}, {"atom": "Si3", "bonds_angstrom": {"O121": 1.609, "O118": 1.636, "Si14": 2.328, "Si11": 2.348}, "bond_angles_degrees": [100.6, 107.2, 108.4, 109.0, 110.6, 120.1]}, {"atom": "Si11", "bonds_angstrom": {"Si4": 2.318, "Si19": 2.334, "Si20": 2.343, "Si3": 2.348}, "bond_angles_degrees": [103.2, 104.3, 108.8, 112.6, 113.6, 114.5]}], "end": [{"atom": "H238", "bonds_angstrom": {"Si3": 1.569, "Si11": 1.664}, "bond_angles_degrees": [144.3]}, {"atom": "Si4", "bonds_angstrom": {"O117": 1.689, "Si11": 2.328, "Si12": 2.386}, "bond_angles_degrees": [91.2, 93.8, 96.2]}, {"atom": "Si3", "bonds_angstrom": {"H238": 1.569, "O121": 1.583, "O118": 1.606, "Si14": 2.287}, "bond_angles_degrees": [102.9, 103.6, 106.6, 113.9, 114.0, 114.2]}, {"atom": "Si11", "bonds_angstrom": {"H238": 1.664, "Si4": 2.328, "Si20": 2.33, "Si19": 2.336}, "bond_angles_degrees": [85.4, 99.5, 106.8, 117.1, 118.6, 119.4]}]}, "near_atoms_in_HSE06_angstrom": {"start": {"H238": [1.94, 0.9, -1.02], "Si11": [0.04, 0.1, 1.4], "Si3": [-1.12, -1.46, 0.09], "Si4": [1.29, 1.58, 0.14], "O121": [-1.81, -1.0, -1.29], "O118": [0.08, -2.51, -0.27], "O117": [0.23, 2.71, -0.39], "O134": [0.5, -0.75, -3.03], "Si19": [-1.36, 1.51, 2.63], "Si20": [1.48, -1.2, 2.7], "Hf174": [-1.5, -1.48, -3.19], "Si2": [1.3, -3.57, -0.02], "Si1": [-0.94, 3.83, -0.17], "Si14": [-2.69, -2.61, 1.37], "Si16": [-2.66, 2.84, 1.13], "O202": [0.94, 2.35, -3.23], "Si12": [2.83, 2.86, 1.32], "Hf179": [1.63, 0.55, -4.09], "O155": [-0.17, -3.13, -3.12], "O197": [2.97, -0.83, -3.53], "Si25": [0.09, -2.63, 3.96], "Si27": [0.05, 2.88, 3.95], "Si28": [2.81, 0.16, 4.05], "Si17": [-1.26, -4.04, 2.58], "O125": [4.66, -1.26, -1.4], "Si18": [1.45, 4.26, 2.61], "O181": [3.68, 2.35, -2.95], "Si6": [-4.54, -3.46, 0.2]}, "top, those over 0.1 Å from the start": {"H238": [0.0, 0.0, 0.0], "Si11": [0.18, 0.23, 1.51], "Si4": [1.45, 1.51, -0.26], "Si12": [2.76, 2.8, 1.29]}, "end, those over 0.1 Å from the start": {"H238": [-0.85, -0.31, 0.73], "Si11": [0.38, 0.45, 1.55], "Si3": [-1.28, -1.65, 0.03], "Si4": [1.43, 1.52, -0.23], "O121": [-1.94, -1.17, -1.33], "O118": [0.11, -2.42, -0.16], "Si14": [-2.74, -2.69, 1.46], "Si12": [2.78, 2.79, 1.27]}}, "other_routes_in_r²SCAN": ["Its top lies 0.14 eV over the given one's."], "run_times": ["r²SCAN relaxation in our DFT code (237 atoms): 120 s on 16 vCPUs (AMD EPYC).", "r²SCAN single point with a search for lower states in our DFT code, 4 runs (237 atoms): 243 to 1,609 s each on 16 vCPUs (AMD EPYC, Intel Xeon).", "sketches of the reaction's routes from a model of springs: 2 s on 2 vCPUs (AMD EPYC).", "searches for saddles and their ends with a learned potential, and not DFT (237 atoms): 47 s on one shared H100.", "r²SCAN single point in our DFT code, 4 runs (237 atoms): 49 to 75 s each on 16 vCPUs (AMD EPYC).", "r²SCAN relaxation of a reaction's end in our DFT code, 8 runs (237 atoms): 113 to 584 s each on 16 vCPUs (AMD EPYC, Intel Xeon).", "r²SCAN elastic band in our DFT code, 2 runs (237 atoms): 772 to 887 s each on 16 vCPUs (AMD EPYC).", "HSE06 relaxation in our DFT code (237 atoms): 712 s on 16 vCPUs (AMD EPYC).", "HSE06 single point with a search for lower states in our DFT code, 4 runs (237 atoms): 1,194 to 3,362 s each on 32 vCPUs (AMD EPYC, AMD EPYC 9755, Intel Xeon).", "HSE06 relaxation of a reaction's end in our DFT code, 2 runs (237 atoms): 699 to 2,103 s each on 16 vCPUs (AMD EPYC, Intel Xeon).", "HSE06 elastic band in our DFT code (237 atoms): 8,054 s on 32 vCPUs (Intel Xeon).", "HISS single point with a search for lower states in our DFT code, 4 runs (237 atoms): 1,365 to 4,253 s each on 32 vCPUs (AMD EPYC, AMD EPYC 9755, Intel Xeon).", "RPBE single point with a search for lower states in our DFT code, 4 runs (237 atoms): 185 to 390 s each on 16 vCPUs (AMD EPYC, Intel Xeon).", "r²SCAN displacements of hydrogen in our DFT code, 3 runs (237 atoms): 395 to 532 s each on 16 vCPUs (AMD EPYC, AMD EPYC 9755)."]}